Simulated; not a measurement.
{"formula": "Mg6In2Al", "space_group": "P-62m", "property": "electric field gradients and quadrupole couplings", "method": {"name": "r²SCAN", "program": "dft", "known_error": "In our tests on 74 crystals, 83 quadrupole couplings of various elements lay typically 10% from the measured ones, and within 25% four times in five, though small ones can be far off."}, "notes": ["The gradients are for atoms at rest. Vzz is the tensor's principal value of largest size. A coupling is the size of eQVzz/h, for the isotope's tabulated quadrupole moment Q (Stone, IAEA, INDC(NDS)-0833, 2021). A site's number counts its element's sites in the structure's order.", "Spin–orbit coupling is left out, which can move the gradients at and beside In. In our tests it moved some heavy elements' by next to nothing, and Bi's in Bi₂Se₃ by over half."], "caution": "Some of these results are doubtful; see the notes after them.", "values": {"sites": {"Mg1": {"Vzz_1e21_V_per_m2": 0.33, "asymmetry": 0.01, "isotope": "25Mg", "quadrupole_coupling_size_MHz": 1.57, "highest_NQR_line_MHz": 0.471}, "Mg2": {"Vzz_1e21_V_per_m2": -0.03}, "In": {"Vzz_1e21_V_per_m2": 12.3, "asymmetry": 0.0, "isotope": "115In", "quadrupole_coupling_size_MHz": 229, "highest_NQR_line_MHz": 38.2}, "Al": {"Vzz_1e21_V_per_m2": 1.95, "asymmetry": 0.0, "Vzz_axis": "along c", "isotope": "27Al", "quadrupole_coupling_size_MHz": 6.92, "highest_NQR_line_MHz": 2.08}}}, "structure": {"cell": {"a": 8.25, "c": 3.336}, "sites": [["Mg", "3f", 0.2844, 0, 0], ["Mg", "3g", 0.6355, 0, 0.5], ["In", "2c", "1/3", "2/3", 0], ["Al", "1b", 0, 0, 0.5]], "relaxed_in": "r²SCAN", "starting_structure": "a calculated one from the Alexandria database"}, "ground_state": {"method": "r²SCAN", "program": "dft", "energy_above_hull_meV_per_atom": 11, "magnetic_order": "none"}, "notes_on_the_results": {"notes": ["By Löwdin's projections, Al's p orbital along the axis of Vzz holds 0.93 electrons, and the two across it 1.32 each on average. These counts move charge from anions to cations, so they compare only between sites with like neighbours, and to about 0.03 electron. In our tests such counts followed large changes of a gradient, but not always those of about 10%.", "At Mg1, Mg2 and In, a coarser mesh of k-points may change the gradient by up to a quarter, or by 0.04 × 10²¹ V/m² where it is small.", "At Mg2 the asymmetry comes out as 0.59, and 25Mg's coupling and highest NQR line as 0.144 and 0.041 MHz. Only Vzz is given as a value, and it shows only that the gradient is near zero, since in a metal so small a one may be mostly the k-mesh's noise."]}, "run_times": {"this_property": ["r²SCAN single point with electric field gradients (9 atoms, 2,400 k-points): 15 s on 16 vCPUs (AMD EPYC).", "r²SCAN single point with electric field gradients (9 atoms, 1,216 k-points): 29 s on 4 vCPUs (AMD EPYC).", "r²SCAN single point (9 atoms, 540 k-points): 25 s on 4 vCPUs (AMD EPYC).", "Together these used 7.6 vCPU-minutes."]}}